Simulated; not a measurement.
{"film": "RuSi", "face": "CsCl-type RuSi(110)", "precursor": "Ru3(CO)12", "co_reactants": ["SiHCl3", "H2"], "about": "A calculated cycle of thermal atomic layer deposition (ALD), in growth on one face of the film itself, so it says nothing of nucleation on another material. Its values are calculated, and use a measurement only where they say so. The precursor and the process may never have been tried, and volatility wasn't calculated. * marks an adsorbed species, (g) a gas and (s) a solid. Formulas show which atoms are joined, and no multiple bonds.", "caveat": "In rev-vdW-DF2's tests of this slab with Cl, CO and an adatom, a finer k-mesh than the energies' moved an energy of adsorption by up to 0.03 eV (1.5%), a wider cell (where the site was the same) by 0.02 eV (1.1%), and more held layers by 0.04 eV (2.2%), where the percentages are of those energies' mean size. The film is taken to be this form of the crystal, though it may grow in another, or be amorphous.", "series": ["Thermal ALD on CsCl-type RuSi(110) with SiHCl3 and then H2, in which the metal's precursor changes", "Thermal ALD on CsCl-type RuSi(110) from Ru3(CO)12, in which the co-reactant changes", "Thermal ALD from Ru3(CO)12 and SiHCl3 and then H2, in which the film or its face changes"], "conditions": "Ru3(CO)12 at 10 Pa for 2 s, then SiHCl3 at 100 Pa for 10 s, then H2 at 100 Pa for 10 s, each followed by 5 s in vacuum. Single Ru(CO)4 units are in equilibrium with larger molecules, which are taken to land as such units with no barrier.", "method": {"slab": "The slab was cut from the crystal at rev-vdW-DF2's lattice (a = 2.931 Å), and is 6.3 Å thick, with its lowest 50% of atoms held and Ru and Si outermost. In rev-vdW-DF2 it had the lowest surface energy of 8 endings of 5 low-index faces that aren't polar, each in its smallest cell, at chemical potentials midway between those of the film's equilibria with its two neighbouring solids.", "dft": "Plane-wave PAW DFT in our DFT code. Each adsorbed fragment and each step was calculated alone on a slab about 11 to 14 Å wide. Learned potentials proposed poses and paths, and rev-vdW-DF2 gave the structures and the adsorbates' harmonic vibrations. r²SCAN+rVV10, optB88-vdW and RPBE are single points on those. optB88-vdW is close kin to rev-vdW-DF2, so their agreement shows little. RPBE has no dispersion, and can leave a molecule unbound on those structures, which acts as a false barrier to its landing, so its kinetics means little for bulky precursors.", "network": "The steps were listed by rule: the loss of each ligand, the scissions of small fragments, chosen transfers of H and of ligands, and the ways to volatile products. A step outside that list may be faster. A metal complex or silane that any of our cycles doses is taken only in the pose in which it lands, even where a step makes it on the face. Some have a form that is lower by 0.2 to about 2 eV, so such a step can be far too slow. No step here joins C* to C2*, which can matter. ", "rates": "Harmonic transition-state theory, on the adsorbates' own modes less a saddle's lowest, with those under 50 cm⁻¹ raised to that, and ideal gases with their full entropy. There's no tunnelling, and equivalent paths count once. Diffusion and a molecule's landing in its adsorbed state are assumed to have no barrier. An atom joins or leaves a solid, with no barrier, as a bare adatom. On a flat face a lone one usually lies well above the solid, so the last ligand may leave more easily at a real step or island. A metal atom can also do so with one of the face's O, as at a kink, and in a further run with one halogen. Either can give etching, which may or may not be real. Where DFT's layers of a compound film's own elements, or of Al or Zn, gather into islands, atoms also pass straight between those and the solids, which can speed etching as well as growth, though a step's values are a lone adatom's. Other atoms first have to leave theirs.", "simulation": "Our own mean-field rate equations, with 15 sites a nm² and nothing fitted to measurements, ran from the clean face for up to 100 cycles. Residues can go on building up for thousands, so even a growth that isn't marked as still changing may later fall, or stop. By-products never return, one with a metal, Si or B but no C or H leaves no faster than its vapour pressure in that functional allows (where it isn't also a reactant, and the calculated solids and 100 Pa of O2 can make it up; RPBE's is often many powers of ten above the others', and can give false etching), and the face keeps its structure. In a cycle, residues stay on top and block the face, and a solid that their chemical potentials favour is only noted. The precursor was also run by itself, on the steps that all its cycles on this face share, and once more with its metal's carbides, nitrides, oxides and phosphides free to grow and one atomic layer of the film within reach. Any carbon of its own can also become graphite, with no barrier, in a third such run, and in no other. In those three its own O, and its N except on a nitride, are crowded as its other fragments are. No other solid has a surface of its own, so the model can miss the growth of an oxide that ends a real window. The cycles ended sooner only where they repeated exactly, or were very slow to integrate. Any others are marked as still changing if their deposit varied by over 5% plus 0.005 atoms a nm² in the last 30, unless they swing. A swing's mean can depend on the time steps. The metal and each calculated compound of the film's two elements can grow, with no barrier to nucleation or to mixing, though a bare metal atom reaches a compound only through its pure solid, and one atomic layer of the earlier film can react in each cycle, or in the whole of a reactant's run by itself. Many windows rest on that depth. Si or B that nothing takes up stays adsorbed, so its dose limits itself by assumption. Bare foreign adatoms that are under 1e-20 a site name no solid, unless the face also holds islands of them, or bare carbon chains. A gas whose solids weren't calculated is assumed to have another halide's vapour pressure: RuCl3 takes RuI3's. In rev-vdW-DF2 at 300 °C, 37 pairs of one metal's like chlorides, bromides and iodides, of which at least one was under 100 Pa, differed by a mean 0.8 powers of ten (6% of the free energy of vaporisation), and Mo's and Rh's fluorides by up to 4.", "crowding": "A fragment's binding weakens as in DFT's layers of it, or of one with the same two or more atoms other than H, and steeply beyond the densest, which a small cell can make too sharp for a large ligand. Any other, and NH3, is raised by the layer's spreading pressure times its van der Waals footprint, and if it's volatile by at most its binding. Any attraction in DFT's layers is left out, unless single atoms gather into islands. A gas with a calculated vapour pressure counts as volatile above 1e-4 Pa, a sharp switch that can itself start or stop the growth. Only this cycle's own layers lend their curves, so another cycle on this face may crowd the same fragment differently. A molecule that may lie on top of the layer takes almost no room, so one that evaporates slowly can pile up past a layer. A metal complex's saddle is raised as its reactants are, and any other by the mean of its two sides. There are no hydrogen bonds between unlike species, so NH3 and H2O are hindered too much. In 5678 of our rev-vdW-DF2 calculations of a fragment or a saddle in a layer of another, made after this rule was chosen, the mean rise was 0.52 eV, and 0.80 eV by this rule, whose mean error was 0.50 eV (77% of the rises' mean size). 40% of those layers were of O, CO, Cl or F, and 75% on pure metals. A full layer can jam, since a step's products need their whole size in it, which can give a false lack of growth. Growth can be very sensitive to those sizes: making one residue 7% smaller cut one cycle's a hundredfold, and giving fragments that differ only in H their own sizes, in place of one, moved some onsets by over 200 K, in several functionals alike. The model also assumes that H crowds only H, that bare metal atoms crowd only each other, that a co-reactant's own O, N, halogen, Si, B, Al or Zn species crowd only each other (but for O beside a halide or oxide precursor), and that all the rest crowd each other. In DFT's layers those groups do crowd each other. The assumption stands in for a real layer's defects and for reactions on top of it, so the groups' amounts can add up to more than a real face holds. One further run has a single group."}, "checks_against_measurements": ["This model missed our pass mark against published processes (70% of each outcome right, and temperatures within 50 K, better than guessing their median and 75% in order). So did an earlier version, whose cases guided its changes. It ran at its own doses, on flat faces, and is fitted to no case, but wasn't built blind to any. Growth counted, self-limited or not, at any temperature that the paper tried, unless one foreign solid stayed favoured. The figures are rev-vdW-DF2's. Its new cases are too few for a pass. Of 6 processes that grew the metal, it grew it in 3, but all of those are just old cases with one more dose. In 6 that grew an oxide or a nitride, it grew no metal, but nothing else either. For 7 precursors, its temperatures of decomposition were a mean 219 K from the published ones (42% of the absolute temperature; +162 K with its sign), or 120 K (23%; +40 K) if their carbon can become graphite, against 85 K for guessing their median. Many of the published ones are only upper bounds, and one is disputed. On the old cases, which are no test of the changes, it grew the metal in 19 of the 24 that did (RPBE in 4, and rev-vdW-DF2 in 2 if every adsorbate crowds every other), and wrongly in 3 of the 11 that didn't. It was off by 78 K (16%; +58 K) in 18 lowest reported temperatures of growth, against 47 K for guessing, and by 267 K (50%; +255 K) in 8 of decomposition, or 126 K (24%; +37 K) with graphite, against 86 K. Temperatures outside 50 to 650 °C count as those ends, and without graphite 9 of the 15 precursors didn't decompose below 650 °C. Most of the processes that grew the metal burn the ligands of Ru, Rh or Ir, and none confirms the model's growth from a chloride, or of a silicide or an aluminide.", "Against the tabulated enthalpies of 26 whole reactions of 12 precursors (halides, carbonyls and RuO₄), for each molecule of precursor, the mean absolute error was 1.57 eV (47% of the mean size) in rev-vdW-DF2, 1.59 (47%) in r²SCAN+rVV10, 1.94 (57%) in optB88-vdW and 1.76 (52%) in RPBE. Every one was too far uphill in every method, so the methods' spread doesn't show this error. VASP repeated three of them in all but RPBE, and was a further 0.05 to 0.36 eV uphill (2% to 13% of the error). In rev-vdW-DF2, 93 differences between them of over 0.3 eV (5.1 on average) were 15% off, and 95% had the right sign. So rev-vdW-DF2 missed our pass mark (0.5 eV and 15%). For 3 that burn two precursors' ligands, the mean absolute error was 5.53 eV (8.9% of the mean size) in rev-vdW-DF2, 4.46 (7.1%) in r²SCAN+rVV10, 5.67 (9.1%) in optB88-vdW and 4.88 (7.8%) in RPBE. So rev-vdW-DF2 missed our pass mark (the same).", "Against 15 barriers of small molecules on Ru, Rh, Ir and NiAl, derived from measurements (three are those of functionals that match molecular beams, one of them RPBE), the mean absolute error was 0.41 eV (46% of the mean size) in rev-vdW-DF2, 0.50 (55%) in r²SCAN+rVV10, 0.35 (39%) in optB88-vdW and 0.16 (18%) in RPBE. On average rev-vdW-DF2 put the 7 from the gas 0.56 eV (77%) too low, the 5 splittings on the surface 0.29 eV (31%) too low and the 3 recombinations 0.28 eV (22%) too high. In rev-vdW-DF2, 29 differences between them of over 0.2 eV (0.87 on average) were 58% off, and 86% had the right sign. So rev-vdW-DF2 missed our pass mark (0.2 eV and 25%, with differences under 50% off and 85% right in sign). RPBE met it. Trends between faces are barely tested. No measured case had a halogen, a precursor or a large ligand, or was on Mo or a silicide.", "Against 9 binding energies of H, O and small molecules on Ru, Rh and Ir, derived from measurements, the mean absolute error was 0.33 eV (29% of the mean size) in rev-vdW-DF2, 0.49 (43%) in r²SCAN+rVV10, 0.33 (29%) in optB88-vdW and 0.29 (25%) in RPBE. In rev-vdW-DF2, all of them were too strong. RPBE's error is mostly that of NH₃ and two alkanes, which it binds too weakly or not at all. In rev-vdW-DF2, 7 differences between them of over 0.2 eV (0.61 on average) were 25% off, and 100% had the right sign. So rev-vdW-DF2 missed our pass mark (0.2 eV and 25%, with differences under 50% off and 85% right in sign). Trends between faces are barely tested. No measured case had a halogen, a precursor or a large ligand, or was on Mo or a compound."], "this_network": {"fragments": 58, "steps": {"with a saddle": 80, "with no saddle on their lowest proposed path": 2, "with an estimated top": 2, "dropped, since a fragment of theirs falls apart by itself": 1}, "layers": 16}, "how_steps_are_given": "Each functional's list is the reaction energy and the barrier (electronic, in eV), and log10 of the rate constant per second at 200, 300 and 400 °C. All are for the bare face, and count from reactants that lie apart, so crowding changes them. A rate is the constant times each reactant's coverage, and a landing's is for one site at its dose's pressure. The bonds and the prefactor are rev-vdW-DF2's, and the prefactor goes with the electronic barrier at 300 °C. The lists of fastest steps rank only scissions, chosen transfers and desorption, and not additions or most other reverse steps, which may be faster.", "cycle": {"simulation": "rev-vdW-DF2's at 100 °C", "outcome": "unlimited growth, off the film's composition, with solid SiO2 favoured", "its last cycle's balance for each Ru atom, to two figures, without traces but with side reactions, which an endless supply of gas can make huge": "0.33 Ru3(CO)12(g) + 0.57 SiHCl3(g) + 0.5 H2(g) → 0.059 Ru4Si3(s) + 0.35 RuSi(s) + 0.4 Ru(s) + 4 CO(g) + 1.6 HCl(g)", "route": "One closed route along that cycle's net flows, for one unit of Ru. Others run beside it, so its net reaction needn't be the balance. On balance this route takes up no SiHCl3 and H2.", "net": {"reaction": "1/3 Ru3(CO)12(g) → Ru(s) + 4 CO(g)", "electronic energy, and free energy at 200, 300 and 400 °C with each gas at 1 bar, in eV": {"rev-vdW-DF2": [3.2, 0.4, -0.13, -0.66], "r²SCAN+rVV10": [3.44, 0.64, 0.11, -0.41], "optB88-vdW": [3.18, 0.38, -0.15, -0.68], "RPBE": [2.75, -0.05, -0.58, -1.11]}, "agreement": "The functionals disagree on the sign at 300 °C, where they differ by up to 0.69 eV, or 285% of its mean size.", "by_other_methods": {"about": "Enthalpy at 298 K, partly from measurement. The gases and the solid's free atoms are in each method, in Gaussians, with rev-vdW-DF2's vibrations. The atoms condense by their elements' measured enthalpies of sublimation (CRC Handbook, 2000), and a compound forms from its elements in rev-vdW-DF2. It has no spin–orbit coupling, whose lowering of a heavy atom would put deposition further downhill. No rate or simulation uses it. Against the tabulated enthalpies of 12 reductions of gaseous halides and oxides by H₂, the mean absolute error was 0.46 eV (20% of the mean size) in ωB97M-V, 0.55 (23%) in ωB97M(2) and 0.35 (15%) in CCSD(T). So ωB97M-V missed our pass mark (0.5 eV and 15%). On the 26 reactions by which the slabs' methods were checked, the mean absolute error was 0.72 eV (21% of the mean size) in ωB97M-V, 0.85 (25%) in ωB97M(2) and 0.32 (9.4%) in CCSD(T). On the 3 that burn ligands, the mean absolute error was 1.68 eV (2.7% of the mean size) in ωB97M-V, 1.68 (2.7%) in ωB97M(2) and 0.32 (2.1%) in CCSD(T) (on the 1 that gave a value). No scored case had Rh or Ir.", "enthalpy_at_25_°C_eV": {"ωB97M-V": 1.38, "ωB97M(2)": 2.49}}}, "doses": [{"dose": "Ru3(CO)12", "sum": "1/3 Ru3(CO)12(g) → Ru(s) + 4 CO(g)", "steps": [{"step": "Ru3(CO)12(g) → 3 Ru(CO)4*", "times": "1/3", "rev-vdW-DF2": [-6.36, 0.0, 3.5, 3.4, 1.7], "r²SCAN+rVV10": [-6.92, 0.0, 3.5, 3.5, 3.3], "optB88-vdW": [-6.05, 0.0, 3.5, 3.4, 1.8], "RPBE": [-3.38, 0.0, -3.2, -6.9, -9.4]}, {"step": "Ru(CO)4* → Ru(CO)3* + CO*, with no saddle by assumption", "note": "Many starts of Ru(CO)4* fell apart as they relaxed on the learned potential PET-MAD, so the simulation lets it split and rejoin with no saddle, beside any path that has one. DFT didn't test that.", "reaction_energy_eV": {"rev-vdW-DF2": -0.4, "r²SCAN+rVV10": -0.4, "optB88-vdW": -0.38, "RPBE": -0.4}}, {"step": "Ru(CO)3* → Ru(CO)2* + CO*", "rev-vdW-DF2": [-0.2, 0.63, 5.8, 7.0, 7.9], "r²SCAN+rVV10": [-0.27, 0.64, 5.7, 6.9, 7.8], "optB88-vdW": [-0.19, 0.58, 6.4, 7.5, 8.3], "RPBE": [-0.26, 0.46, 7.6, 8.5, 9.2], "bonds_at_the_saddle": "Ru–C 2.52 Å", "log10_prefactor": 12.6}, {"step": "Ru(CO)2* → Ru(CO)* + CO*", "rev-vdW-DF2": [0.44, 0.69, 5.6, 6.9, 7.8], "r²SCAN+rVV10": [0.44, 0.71, 5.4, 6.7, 7.6], "optB88-vdW": [0.41, 0.7, 5.5, 6.8, 7.7], "RPBE": [0.29, 0.77, 4.8, 6.2, 7.2], "bonds_at_the_saddle": "Ru–C 2.29 Å", "log10_prefactor": 13.0}, {"step": "Ru(CO)* → Ru* + CO*", "rev-vdW-DF2": [0.25, 0.47, 7.4, 8.2, 8.8], "r²SCAN+rVV10": [0.13, 0.52, 6.9, 7.8, 8.5], "optB88-vdW": [0.26, 0.52, 6.9, 7.8, 8.5], "RPBE": [0.28, 0.7, 5.0, 6.3, 7.1], "bonds_at_the_saddle": "Ru–C 2.37 Å", "log10_prefactor": 12.4}, {"step": "CO* → CO(g)", "times": "4", "rev-vdW-DF2": [1.77, 1.77, -2.3, 0.8, 3.0], "r²SCAN+rVV10": [1.87, 1.87, -3.4, -0.1, 2.2], "optB88-vdW": [1.72, 1.72, -1.7, 1.3, 3.4], "RPBE": [1.4, 1.4, 1.7, 4.1, 5.7], "log10_prefactor": 16.4}, {"step": "Ru* → Ru(s)", "reaction_energy_eV": {"rev-vdW-DF2": -1.86, "r²SCAN+rVV10": -1.65, "optB88-vdW": -1.77, "RPBE": -1.63}}]}]}, "competing_reactions": {"fastest_steps_of_each_reactant_and_ligand": {"Ru(CO)4*": [{"step": "Ru(CO)4* → Ru(CO)3* + CO*, with no saddle by assumption", "values": "as above"}, {"step": "Ru(CO)4* → Ru(CO)3* + CO*", "note": "Its lowest proposed path had no saddle. Any further barrier is the height of a pose on that path over the lowest one.", "rev-vdW-DF2": [-0.4, 0.32, 9.9, 10.6, 11.0], "r²SCAN+rVV10": [-0.4, 0.38, 9.2, 10.0, 10.6], "optB88-vdW": [-0.38, 0.3, 10.1, 10.7, 11.2], "RPBE": [-0.4, 0.29, 10.2, 10.8, 11.2], "log10_prefactor": 13.4}, {"step": "Ru(CO)4* → Ru(CO)4(g)", "rev-vdW-DF2": [3.34, 3.34, -16.8, -10.8, -6.5], "r²SCAN+rVV10": [3.69, 3.69, -20.6, -13.9, -9.2], "optB88-vdW": [3.24, 3.24, -15.7, -9.9, -5.8], "RPBE": [1.85, 1.85, -0.9, 2.4, 4.6], "log10_prefactor": 18.6}], "SiHCl3*": [{"step": "SiHCl3* → SiHCl3(g)", "rev-vdW-DF2": [0.39, 0.39, 12.4, 13.0, 13.1], "r²SCAN+rVV10": [0.52, 0.52, 11.0, 11.8, 12.3], "optB88-vdW": [0.43, 0.43, 12.1, 12.7, 13.0], "RPBE": [-0.53, 0.0, 13.0, 13.1, 13.1], "log10_prefactor": 16.4}, {"step": "SiHCl3* → SiCl3* + H*", "note": "Its top isn't a converged saddle, but is held where a learned potential's was.", "rev-vdW-DF2": [-1.3, 0.03, 11.9, 11.9, 12.0], "r²SCAN+rVV10": [-1.28, 0.07, 11.5, 11.6, 11.7], "optB88-vdW": [-1.22, 0.0, 12.2, 12.2, 12.2], "RPBE": [-1.13, 0.0, 13.0, 13.1, 13.1], "log10_prefactor": 12.2}, {"step": "SiHCl3* → SiHCl2* + Cl*", "note": "Its top is the highest of several saddles.", "rev-vdW-DF2": [-1.06, 0.62, 5.7, 6.9, 7.7], "r²SCAN+rVV10": [-1.02, 0.69, 5.0, 6.3, 7.2], "optB88-vdW": [-0.92, 0.66, 5.3, 6.5, 7.4], "RPBE": [-0.87, 0.96, 2.1, 3.9, 5.1], "bonds_at_the_saddle": "Cl–Si 2.15 Å", "log10_prefactor": 12.3}], "H2*": [{"step": "H2* → 2 H*", "rev-vdW-DF2": [-0.1, 0.09, 12.7, 12.8, 12.8], "r²SCAN+rVV10": [-0.07, 0.09, 12.7, 12.8, 12.8], "optB88-vdW": [-0.12, 0.12, 12.4, 12.5, 12.6], "RPBE": [-0.05, 0.1, 12.6, 12.7, 12.8], "bonds_at_the_saddle": "H–H 1.32 Å", "log10_prefactor": 13.6}, {"step": "H2* → H2(g)", "rev-vdW-DF2": [0.35, 0.35, 11.5, 12.1, 12.4], "r²SCAN+rVV10": [0.48, 0.48, 10.1, 10.9, 11.4], "optB88-vdW": [0.26, 0.26, 12.5, 12.8, 13.1], "RPBE": [0.13, 0.13, 13.0, 13.1, 13.1], "log10_prefactor": 15.1}], "CO*": [{"step": "CO* → CO(g)", "values": "as above"}, {"step": "CO* → C* + O*", "rev-vdW-DF2": [0.97, 2.82, -17.4, -12.3, -8.6], "r²SCAN+rVV10": [0.8, 2.87, -17.9, -12.6, -9.0], "optB88-vdW": [0.95, 2.78, -16.9, -11.9, -8.3], "RPBE": [1.68, 3.33, -22.9, -16.8, -12.5], "bonds_at_the_saddle": "C–O 1.84 Å", "log10_prefactor": 12.5}]}, "the_precursor_alone": {"about": "One dose and purge of the precursor on the clean face at 400 °C, in rev-vdW-DF2's simulation.", "gases_given_off_less_taken_up_per_nm2": {"CO(g)": 560000, "Ru(CO)4(g)": -140000, "Ru3(CO)12(g)": -1600}, "left_on_each_nm2": {}, "one_of_its_routes": "Ru(CO)4(g) → Ru(s) + 4 CO(g)", "steps": [{"step": "Ru(CO)4(g) → Ru(CO)4*", "rev-vdW-DF2": [-3.34, 0.0, 0.7, 2.8, 3.7], "r²SCAN+rVV10": [-3.69, 0.0, -1.1, 1.3, 2.9], "optB88-vdW": [-3.24, 0.0, 0.6, 2.7, 3.7], "RPBE": [-1.85, 0.0, 3.7, 3.7, 3.7]}, {"step": "Ru(CO)4* → Ru(CO)3* + CO*, with no saddle by assumption", "values": "as above"}, {"step": "Ru(CO)3* → Ru(CO)2* + CO*", "values": "as above"}, {"step": "Ru(CO)2* → Ru(CO)* + CO*", "values": "as above"}, {"step": "Ru(CO)* → Ru* + CO*", "values": "as above"}, {"step": "CO* → CO(g)", "times": "4", "values": "as above"}, {"step": "Ru* → Ru(s)", "values": "as above"}]}, "by_thermodynamics": {"about": "Each reactant's most favourable overall reaction by itself or with the film, whatever its rate, among the calculated solids and this network's gases, by rev-vdW-DF2's free energy at 300 °C.", "Ru3(CO)12": {"reaction": "6 RuSi(s) + Ru3(CO)12(g) → 6 SiO2(s) + 9 Ru(s) + 12 C(s)", "electronic energy, and free energy at 200, 300 and 400 °C with each gas at 1 bar, in eV": {"rev-vdW-DF2": [-27.59, -24.07, -23.39, -22.7], "r²SCAN+rVV10": [-29.82, -26.29, -25.62, -24.93], "optB88-vdW": [-29.48, -25.96, -25.29, -24.59], "RPBE": [-20.37, -16.85, -16.18, -15.48]}, "agreement": "The functionals agree on the sign at 300 °C, where they differ by up to 9.44 eV, or 42% of its mean size."}, "SiHCl3": {"reaction": "1/2 RuSi(s) + SiHCl3(g) → 1/4 Ru2Si3(s) + 3/4 SiCl4(g) + 1/2 H2(g)", "electronic energy, and free energy at 200, 300 and 400 °C with each gas at 1 bar, in eV": {"rev-vdW-DF2": [-0.15, -0.22, -0.23, -0.24], "r²SCAN+rVV10": [-0.12, -0.19, -0.2, -0.21], "optB88-vdW": [-0.15, -0.21, -0.22, -0.23], "RPBE": [-0.06, -0.13, -0.13, -0.14]}, "agreement": "The functionals agree on the sign at 300 °C, where they differ by up to 0.10 eV, or 51% of its mean size."}, "H2": "none"}, "decomposition_in_the_gas": {"method": "Single points in Gaussian bases in our DFT code, on PBE0-D3(BJ) structures, for the single steps that a search with the learned potential OrbMol-v2 found likeliest. Saddles have transition-state theory's rates, and bonds that break without one a ceiling, from rejoining at every collision. The rates are for 10 Pa of the vapour in 100 Pa of N2, and are forward ones alone, so less is lost where the products rejoin. Surfaces, chains and routes of several steps aren't counted, and can be far faster. Against 5 measured rates of silanes' and aluminium alkyls' eliminations at high pressure, the rates were off by a mean factor of 18.1 in ωB97M-V, 19.8 in PBE0-D3(BJ) and 86.0 in r²SCAN-D4. As free-energy barriers, in ωB97M-V, 8 differences between them of over 0.2 eV (0.68 on average) were 29% off, and 100% had the right sign. So ωB97M-V missed our pass mark (tenfold, with differences under 50% off and 85% right in sign). No transition metal's rate was checked, nor the slowing at low pressure. These rates aren't in the simulation.", "Ru3(CO)12": {"fastest_at_400_°C": "Ru(CO)4 → Ru(CO)3 + CO", "log10 of a ceiling on the calculated channels' forward rate per second at 200, 300 and 400 °C": {"ωB97M-V": [-1.8, 1.8, 3.9], "PBE0-D3(BJ)": [0.5, 3.7, 4.4], "r²SCAN-D4": [1.1, 4.1, 5.3], "ωB97M(2)": [-1.0, 2.4, 4.8]}, "notes_on_the_results": {"doubts": ["The splitting of Ru3(CO)12 isn't counted as decomposition. In ωB97M-V, under 0.1% of the formula units in 10 Pa are single Ru(CO)4 at 100 °C, and 94.7% at 400 °C. The total lacks their reactions with each other, and the oligomers' own channels, but for a neutral ligand's loss."]}}, "SiHCl3": {"fastest_at_400_°C": "SiHCl3 → SiCl2 + HCl", "log10 of the calculated channels' forward rate per second at 200, 300 and 400 °C": {"ωB97M-V": [-18.0, -12.5, -8.6], "PBE0-D3(BJ)": [-16.2, -11.0, -7.4], "r²SCAN-D4": [-15.6, -10.5, -7.0], "ωB97M(2)": [-18.8, -13.1, -9.2], "CCSD(T)": [-18.4, -12.8, -8.9]}}, "H2": {"fastest_at_400_°C": "H2 → 2 H", "log10 of a ceiling on the calculated channels' forward rate per second at 200, 300 and 400 °C": {"ωB97M-V": [-39.8, -31.6, -25.8], "PBE0-D3(BJ)": [-38.0, -30.1, -24.5], "r²SCAN-D4": [-39.4, -31.3, -25.6], "ωB97M(2)": [-39.8, -31.6, -25.8], "CCSD(T)": [-40.2, -31.9, -26.1]}}}}, "simulated_growth": {"about": "Simulated every 25 °C. Growth is the metal's atoms a nm² in the last cycle, and counts from 0.15. It's unlimited, as in chemical vapour deposition, if it's over 30 or if a dose of the precursor by itself still deposits over a quarter as much after 200 to 1,900 s of it, on the shared steps, which lack any traps or routes that this cycle's add. That deposit may then still be changing, by tenfold or more. What one reactant deposits otherwise is named at about that share, and etching is a net loss of the metal. Such rates assume an endless supply of gas. Self-limited growth needn't be saturated, since the cycle may clear the residues that stop a reactant by itself. A window is where growth is self-limited, the metal's share of the deposit is within 9 at.% of the film's, the precursor doesn't go on depositing with its residues, and no foreign solid is named. One is named only if it's favoured at the end of every dose (in unlimited growth, of the precursor's), among the elements and the incomplete set of compounds, nearly all binary, that were calculated. The face also has to hold over one atom a nm² of each of its foreign elements, even if only in whole ligands, so a solid may be favoured within a window too. Of several, the one that gains most for each of its atoms is named, though another may be more stable. All four functionals put every checked deposition from a halide, a carbonyl or RuO4 too far uphill, by about half of its enthalpy's mean size, so a lack of growth, or etching, may be false even where they agree.", "doubt": "Any metal from the precursor by itself grows at this compound face's rates, though it would soon cover the face, so such growth may be false. The precursor's carbon has no sink in the model's main runs, so any that stays shuts the face, and limits the growth by assumption. A lack of deposition by the precursor alone, or a window's upper end, is therefore no sign that it's stable. In the other limit, if its carbon can also become graphite with no barrier, which may be too easy, the precursor alone first goes on depositing at 100 °C in rev-vdW-DF2. Only bare C atoms and chains become graphite, so any other fragments can jam the face, and delay that by over 100 K.", "rev-vdW-DF2": {"outcomes": {"50 °C": "no growth of RuSi", "75 °C": "no growth of RuSi, with solid SiO2 favoured", "100 °C": "unlimited growth, off the film's composition, with solid SiO2 favoured", "125 to 250 °C": "unlimited growth, off the film's composition, with solid C favoured", "275 to 325 °C": "unlimited growth, off the film's composition", "350 to 550 °C": "unlimited growth, off the film's composition, with solid C favoured", "575 to 650 °C": "unlimited growth, off the film's composition"}, "°C": [100, 150, 200, 250, 300, 350, 400], "Ru in a cycle": [0.95, 20, 460, 6400, 57000, 190000, 140000], "Si in a cycle": [0.51, 3.3, 3.3, 3.5, 7.5, 48, 320], "Ru from the precursor alone, with no sink for its carbon": [0.4, 19, 460, 6400, 57000, 190000, 140000], "Ru from the precursor alone, if its residues can form solids, and its carbon graphite, with no barrier": [0.4, 19, 460, 6400, 57000, 190000, 140000], "C left in broken ligands by its first dose": [0, 0, 0, 0, 0, 0, 0], "at_75_°C_where_the_cycles_give_no_growth": {"left_on_each_nm2": {"SiCl3*": 3.2, "Ru(CO)2*": 1.7, "Ru(CO)3*": 1.5, "CO*": 0.12}, "most_limiting_step": "CO* → CO(g), in the dose and purge of Ru3(CO)12. Its barrier on the bare face is 1.77 eV. Made ten times faster both ways, it raises the growth a few cycles later from 0.061 to 0.25, the most of 14 tried that pile up no residue. Over the last 20 of 200 more cycles the mean growth is 0.25 with that haste, and 0.061 without."}}, "r²SCAN+rVV10": {"outcomes": {"50 °C": "no growth of RuSi", "75 to 100 °C": "no growth of RuSi, with solid SiO2 favoured", "125 to 275 °C": "unlimited growth, off the film's composition, with solid C favoured", "300 to 350 °C": "unlimited growth, off the film's composition", "375 to 600 °C": "unlimited growth, off the film's composition, with solid C favoured", "625 to 650 °C": "unlimited growth, off the film's composition"}, "°C": [100, 150, 200, 250, 300, 350, 400], "Ru in a cycle": [0.14, 6.4, 110, 1700, 17000, 110000, 220000], "Si in a cycle": [0.021, 1.2, 3.3, 3.3, 4.0, 10, 51], "Ru from the precursor alone, with no sink for its carbon": [0.064, 4.5, 110, 1700, 17000, 110000, 220000], "Ru from the precursor alone, if its residues can form solids, and its carbon graphite, with no barrier": [0.064, 4.5, 110, 1700, 17000, 110000, 220000], "C left in broken ligands by its first dose": [0, 0, 0, 0, 0, 0, 0], "at_100_°C_where_the_cycles_give_no_growth": {"left_on_each_nm2": {"SiCl3*": 3.2, "Ru(CO)2*": 3.0, "Ru(CO)3*": 0.38, "CO*": 0.3}, "most_limiting_step": "CO* → CO(g), in the dose and purge of Ru3(CO)12. Its barrier on the bare face is 1.87 eV. Made ten times faster both ways, it raises the growth a few cycles later from 0.14 to 0.52, the most of 10 tried that pile up no residue. Over the last 20 of 200 more cycles the mean growth is 0.52 with that haste, and 0.14 without."}}, "optB88-vdW": {"outcomes": {"50 to 75 °C": "no growth of RuSi", "100 °C": "unlimited growth, off the film's composition, with solid SiO2 favoured", "125 to 225 °C": "unlimited growth, off the film's composition, with solid C favoured", "250 to 325 °C": "unlimited growth, off the film's composition", "350 to 525 °C": "unlimited growth, off the film's composition, with solid C favoured", "550 to 650 °C": "unlimited growth, off the film's composition"}, "°C": [100, 150, 200, 250, 300, 350, 400], "Ru in a cycle": [1.4, 29, 650, 8700, 74000, 200000, 140000], "Si in a cycle": [0.072, 2.1, 3.3, 3.3, 4.0, 7.5, 3.9], "Ru from the precursor alone, with no sink for its carbon": [0.65, 29, 650, 8700, 74000, 200000, 140000], "Ru from the precursor alone, if its residues can form solids, and its carbon graphite, with no barrier": [0.65, 29, 650, 8700, 74000, 200000, 140000], "C left in broken ligands by its first dose": [0, 0, 0, 0, 0, 0, 0], "at_75_°C_where_the_cycles_give_no_growth": {"left_on_each_nm2": {"SiCl3*": 3.3, "Ru(CO)2*": 2.4, "Ru(CO)3*": 0.93, "CO*": 0.18}, "most_limiting_step": "CO* → CO(g), in the dose and purge of Ru3(CO)12. Its barrier on the bare face is 1.72 eV. Made ten times faster both ways, it raises the growth a few cycles later from 0.1 to 0.45, the most of 6 tried that pile up no residue. Over the last 20 of 200 more cycles the mean growth is 0.45 with that haste, and 0.1 without."}}, "RPBE": {"outcomes": {"50 to 650 °C": "unlimited growth, off the film's composition"}, "°C": [100, 150, 200, 250, 300, 350, 400], "Ru in a cycle": [12, 330, 5500, 53000, 150000, 140000, 140000], "Si in a cycle": [0, 0, 0, 0.016, 0.045, 0.055, 0.01], "Ru from the precursor alone, with no sink for its carbon": [10, 330, 5500, 53000, 150000, 140000, 140000], "Ru from the precursor alone, if its residues can form solids, and its carbon graphite, with no barrier": [10, 330, 5500, 53000, 150000, 140000, 140000], "C left in broken ligands by its first dose": [0, 0, 0, 0, 0, 0, 0]}, "rev-vdW-DF2, if every adsorbate crowds every other": {"50 °C": "no growth of RuSi, with solid SiO2 favoured", "75 °C": "no growth of RuSi", "100 to 125 °C": "unlimited growth, off the film's composition, with solid SiO2 favoured", "150 to 325 °C": "unlimited growth, off the film's composition", "350 to 550 °C": "unlimited growth, off the film's composition, with solid C favoured", "575 to 650 °C": "unlimited growth, off the film's composition"}, "rev-vdW-DF2, if a metal atom can join or leave the film with one halogen, as at a kink": {"50 °C": "no growth of RuSi", "75 °C": "no growth of RuSi, with solid SiO2 favoured", "100 °C": "unlimited growth, off the film's composition, with solid SiO2 favoured", "125 to 250 °C": "unlimited growth, off the film's composition, with solid C favoured", "275 to 325 °C": "unlimited growth, off the film's composition", "350 to 550 °C": "unlimited growth, off the film's composition, with solid C favoured", "575 to 650 °C": "unlimited growth, off the film's composition"}}, "one_simulated_cycle": {"about": "Cycle 100 of rev-vdW-DF2's simulation at 100 °C, on each nm². Only the largest amounts are given.", "doses": [{"dose": "Ru3(CO)12", "gases_given_off_less_taken_up": {"CO(g)": 3.7, "Ru3(CO)12(g)": -0.32}, "left_after_its_purge": {"SiCl3*": 2.7, "Ru(CO)2*": 2.2, "Ru(CO)3*": 0.99, "CO*": 0.38, "Cl*": 0.27}, "change_in_solids": {"Ru(s)": 0.23, "RuSi(s)": -0.1, "Ru4Si3(s)": 0.039}}, {"dose": "SiHCl3", "gases_given_off_less_taken_up": {"SiHCl3(g)": -0.55, "H2(g)": 0.26, "CO(g)": 0.05, "HCl(g)": 0.036, "SiCl4(g)": 0.035}, "left_after_its_purge": {"SiCl3*": 3.2, "Ru(CO)2*": 1.7, "Ru(CO)3*": 1.1, "CO*": 1.1, "Cl*": 0.16}, "change_in_solids": {"Ru(s)": 0.41}}, {"dose": "H2", "gases_given_off_less_taken_up": {"HCl(g)": 1.5, "H2(g)": -0.73, "CO(g)": 0.057, "SiHCl3(g)": 0.0063}, "left_after_its_purge": {"SiCl3*": 2.7, "CO*": 1.5, "Ru(CO)2*": 1.4, "Ru(CO)3*": 1.1, "Cl*": 0.21}, "change_in_solids": {"RuSi(s)": 0.43, "Ru(s)": -0.25}}]}, "simulated_window_up_to_400_°C": {"rev-vdW-DF2": "none", "r²SCAN+rVV10": "none", "optB88-vdW": "none", "RPBE": "none", "agreement": "No functional has one.", "rev-vdW-DF2, if every adsorbate crowds every other": "none", "rev-vdW-DF2, if a metal atom can join or leave the film with one halogen, as at a kink": "none"}}